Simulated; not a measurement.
{"formula": "Mg4MnRh5", "space_group": "P4/mmm", "property": "altermagnetism and spin splitting", "method": {"name": "r²SCAN", "program": "dft", "known_error": "Its classing of a given order agreed with a second analysis for all 137 antiferromagnets in our tests, so it is as sure as the calculated order and structure."}, "notes": ["In the calculated order, spins are opposed in half of the Mn–Mn pairs at 3.07 Å and in half at 4.35 Å. The real crystal's pattern can be another.", "The remaining notes are on the crystal's structure and ground state.", "r²SCAN can give a metal moments that are too large, or that the real one lacks, and can choose the wrong order."], "caution": "The crystal's structure or ground state is in some doubt; see the notes after the results.", "values": {"is_altermagnet": false, "largest_spin_moment_within_a_sphere_μB": 3.79}, "structure": {"cell": {"a": 3.073, "c": 15.414}, "sites": [["Mg", "2g", 0, 0, 0.1988], ["Mg", "2g", 0, 0, 0.3994], ["Mn", "1a", 0, 0, 0], ["Rh", "1d", 0.5, 0.5, 0.5], ["Rh", "2h", 0.5, 0.5, 0.0948], ["Rh", "2h", 0.5, 0.5, 0.2986]], "relaxed_in": "r²SCAN", "starting_structure": "a calculated one from the Alexandria database"}, "ground_state": {"method": "r²SCAN", "program": "dft", "energy_above_hull_meV_per_atom": 6, "magnetic_order": "antiferromagnetic"}, "notes_on_the_results": {"notes": ["It isn't an altermagnet, since a translation takes one spin's atoms to the other's, which makes the two spins' bands the same at every k-point. None of the orders that were searched is one.", "The remaining notes are on the crystal's structure and ground state.", "In its magnetic order, a distortion shifts atoms by up to 0.02 Å, which is averaged out in the structure that is given."]}}